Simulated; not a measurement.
{"formula": "La6UO12", "space_group": "R-3", "property": "lattice thermal conductivity", "of": {"temperature_K": 300}, "method": {"name": "the phonons' Boltzmann equation with three-phonon, four-phonon and isotope scattering, and wave-like tunnelling between branches, on forces from r²SCAN", "program": "The DFT code, phono3py 4.13 and FourPhonon 1.3, with our own scripts for the force constants", "known_error": "In our test of r²SCAN near 300 K on 44 crystals that are bonded in three dimensions, it lay typically 13% above single crystals' measured values and 50% above polycrystals', and one in ten was off by a factor of 2."}, "notes": ["The crystal is taken as perfectly ordered, and any mixing of its elements on one kind of site, as in a solid solution, would usually lower the conductivity, and greatly if their masses differ widely.", "The conductivity is a mean over directions, for the perfect lattice as it is at 0 K, whether or not that survives to this temperature.", "The force constants were fitted to the forces in 74 randomly displaced supercells, with Born charges found by perturbation theory with r²SCAN.", "The strongest bonds set the cubic forces' share, which says little of a loosely held atom.", "The carriers' medians are weighted by the heat that each mode carries, and that of the free path needn't be the product of the other two. These medians follow whichever modes still carry the heat, so more scattering can raise them.", "Branches are counted from the lowest at each wavevector.", "The phonons' mesh has 375 wavevectors, and a listed mode's share of the heat is that of all its equivalent wavevectors together. The modes nearest Γ also stand for the longer waves that the mesh misses, so their shares, and those of the lowest frequencies, depend on the mesh.", "Tunnelling between branches is in the conductivity, and is left out of the shares of the heat and of the medians.", "Wavevectors q are in the reciprocal axes of the conventional cell.", "The vibrations are calculated without spin–orbit coupling, which can shift them with such heavy atoms.", "The remaining notes are on the crystal's structure and ground state.", "Where empty 5f levels set the gap, that in r²SCAN can be far narrower than a hybrid functional's, and we haven't tested it against measurement.", "With spin–orbit coupling a gap in r²SCAN is usually too narrow, so it needn't be nearer the real one than the gap without."], "values": {"conductivity_W_per_m_K": 4.4, "conductivity_by_axis_W_per_m_K": {"a": 4.2, "b": 4.2, "c": 5.0}, "isotopically_pure_conductivity_W_per_m_K": 4.4, "conductivity_in_100_nm_grains_W_per_m_K": 2.9, "conductivity_by_axis_within_one_100_nm_grain_W_per_m_K": {"a": 2.8, "b": 2.8, "c": 3.1}, "frequency_below_which_heat_is_carried_in_100_nm_grains_cm-1": {"50%": 60, "90%": 160}, "percent_of_heat_by_the_lowest_three_branches_in_100_nm_grains": 72, "lattice_thermal_diffusivity_mm2_per_s": 2.1, "isochoric_heat_capacity_MJ_per_m3_K": 2.11, "heat_carriers": {"median_free_path_nm": 46, "median_speed_km_per_s": 2.7, "median_lifetime_ps": 16, "percent_of_heat_capacity_that_carries_half_the_heat": 0.67}, "frequency_below_which_heat_is_carried_cm-1": {"50%": 52, "90%": 114}, "percent_of_heat_by_frequency_cm-1": {"0 to 25": 15, "25 to 50": 34, "50 to 75": 29, "75 to 100": 9, "100 to 125": 5, "125 to 150": 2, "150 to 175": 1, "175 to 200": 1, "200 to 225": 0, "over 225": 5}, "percent_of_heat_by_branch": {"1": 33, "2": 26, "3": 22, "4": 2, "5": 1, "6": 1, "7 to 57": 14}, "modes_that_carry_the_most_heat": [{"branch": 1, "at": "q = (1/5, 0, 0)", "equivalent_wavevectors": 6, "frequency_cm-1": 20, "speed_km_per_s": 2.7, "lifetime_ps": 87, "percent_of_heat": 6.0}, {"branch": 3, "at": "q = (1/5, 0, 0)", "equivalent_wavevectors": 6, "frequency_cm-1": 40, "speed_km_per_s": 5.3, "lifetime_ps": 19, "percent_of_heat": 5.1}, {"branch": 3, "at": "q = (0, 1/5, 1/5)", "equivalent_wavevectors": 6, "frequency_cm-1": 53, "speed_km_per_s": 5.2, "lifetime_ps": 18, "percent_of_heat": 3.9}, {"branch": 2, "at": "q = (1/5, 0, 0)", "equivalent_wavevectors": 6, "frequency_cm-1": 21, "speed_km_per_s": 2.9, "lifetime_ps": 49, "percent_of_heat": 3.8}, {"branch": 3, "at": "q = (0, 0, 1/5)", "equivalent_wavevectors": 2, "frequency_cm-1": 37, "speed_km_per_s": 5.5, "lifetime_ps": 35, "percent_of_heat": 3.2}, {"branch": 1, "at": "q = (1/5, 0, 1/5)", "equivalent_wavevectors": 6, "frequency_cm-1": 28, "speed_km_per_s": 2.8, "lifetime_ps": 49, "percent_of_heat": 3.1}, {"branch": 3, "at": "q = (1/5, 0, 1/5)", "equivalent_wavevectors": 6, "frequency_cm-1": 52, "speed_km_per_s": 5.0, "lifetime_ps": 14, "percent_of_heat": 2.8}, {"branch": 1, "at": "q = (0, 0, 1/5)", "equivalent_wavevectors": 2, "frequency_cm-1": 19, "speed_km_per_s": 2.8, "lifetime_ps": 110, "percent_of_heat": 2.7}], "heat_capacity_weighted_anharmonic_linewidth_percent_of_frequency": 2.4, "cubic_forces_at_classical_thermal_displacements_percent_of_harmonic": 13, "four_phonon_percent_of_heat_carrying_phonons_scattering": 5, "tunnelling_percent_of_conductivity": 9}, "structure": {"cell": {"a": 10.479, "c": 9.994}, "sites": [["La", "18f", 0.0437, 0.2533, 0.6465], ["U", "3a", 0, 0, 0], ["O", "18f", 0.0351, 0.2255, 0.4025], ["O", "18f", 0.0404, 0.1892, 0.8934]], "relaxed_in": "r²SCAN", "starting_structure": "a calculated one from the Materials Project"}, "ground_state": {"method": "r²SCAN", "program": "dft", "energy_above_hull_meV_per_atom": 0, "magnetic_order": "none"}, "notes_on_the_results": {"notes": ["The conductivity would be 5% higher without four-phonon scattering, and unchanged in the relaxation-time approximation.", "Our own correction for the longest sound waves, which phono3py's mesh samples poorly, gives 15% of the conductivity.", "The grains' walls are taken to scatter every phonon. The conductivity in grains includes 0.41 W/(m K) of tunnelling, which was calculated again with the walls' scattering added to the modes' widths. The values by axis within one grain include tunnelling.", "Tunnelling isn't calculated again for the mean values without four-phonon scattering and with one isotope of each element, but is held at 0.41 W/(m K).", "By the fitted force constants, the lowest optical mode at Γ is 90 cm⁻¹, with 93% of its kinetic energy on La; and the lowest mode of the waves that double the cell, at q = (1/2, 0, 1/2), is 62 cm⁻¹, moving the atoms mostly perpendicular to c, with 54% of its kinetic energy on La, 34% on U and 13% on O. A mode can be low because its atoms are heavy, so these shares needn't show which atom is held most loosely.", "A separate calculation of its harmonic spectrum, by frozen waves, found no imaginary mode at its own wavevectors."]}, "run_times": {"this_property": ["Drawing of randomly displaced supercells: 2 s on 4 vCPUs (AMD EPYC).", "r²SCAN single point, 64 runs: from 12 s (76 atoms, 4 k-points) to 35 s (95 atoms, 2×2×2 k-mesh) on 16 vCPUs (AMD EPYC), summing to 19 min.", "r²SCAN single point, 14 runs (57 atoms, 4 k-points): 26 to 31 s each on 4 vCPUs (AMD EPYC), summing to 6.9 min.", "r²SCAN DFPT permittivity and Born charges with their ground state (19 atoms, 54 k-points, 96-point k-mesh for the field's response in a reduced basis): 3.6 min on 16 vCPUs (AMD EPYC).", "phono3py and FourPhonon, phonon Boltzmann transport with three-phonon scattering and randomly sampled four-phonon processes, after a fit of force constants to given forces (19 atoms, 375 three-phonon q-points): 3.5 min on 16 vCPUs (Intel Xeon).", "Together these used 7.5 vCPU-hours."]}}